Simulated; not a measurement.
{"formula": "NbNi2Te3", "space_group": "P2_1/m", "property": "band gap", "method": {"name": "HSE06, without phonons or spin–orbit coupling, but for the values that name the coupling", "program": "dft", "known_error": "In our tests HSE06 closed several narrow gaps, of up to 0.3 eV, and an optical one of 0.75 eV. A zero can also be false where the real crystal has a lower symmetry."}, "notes": ["The calculation keeps the crystal's symmetry, so it could miss a gap that needs orbitals or charges to order, or atoms to pair."], "values": {"band_gap_eV": 0.0, "band_gap_with_spin_orbit_eV": 0.0}, "structure": {"cell": {"a": 7.544, "b": 3.727, "c": 10.238, "beta": 108.09}, "sites": [["Ni", "2e", 0.0411, 0.25, 0.4327], ["Ni", "2e", 0.5938, 0.25, 0.0901], ["Nb", "2e", 0.2097, 0.25, 0.6999], ["Te", "2e", 0.5796, 0.25, 0.8391], ["Te", "2e", 0.7234, 0.25, 0.4981], ["Te", "2e", 0.949, 0.25, 0.1686]], "relaxed_in": "r²SCAN+rVV10", "starting_structure": "a calculated one, made by putting other elements into a structure from the Materials Project or the Crystallography Open Database and relaxing it with the learned potential PET-OMat"}, "ground_state": {"method": "r²SCAN+rVV10", "program": "dft", "energy_above_hull_meV_per_atom": 0, "band_gap_eV": 0.0, "band_gap_with_spin_orbit_eV": 0.0, "magnetic_order": "none"}, "notes_on_the_results": {"notes": ["When HSE06 is made self-consistent with spin–orbit coupling, there is still no gap."]}, "run_times": {"this_property": ["HSE06 single point with band energies (12 atoms, 70 k-points, bands at 11 k-points): 42 s on 16 vCPUs (AMD EPYC).", "HSE06 single point (12 atoms, 70 k-points): 29 s on 16 vCPUs (AMD EPYC).", "r²SCAN+SOC single point with band energies (12 atoms, 120 k-points, with a search for the band edges over many further k-points): 34 s on 16 vCPUs (AMD EPYC).", "HSE06+SOC single point with band energies (12 atoms, 70 k-points, bands at 4 k-points): 7.9 min on 16 vCPUs (AMD EPYC).", "r²SCAN single point (12 atoms, 36 k-points): 9 s on 4 vCPUs (AMD EPYC).", "r²SCAN single point (12 atoms, 330 k-points): 15 s on 16 vCPUs (AMD EPYC).", "r²SCAN single point with band energies (12 atoms, 168 k-points, bands at 252 k-points): 19 s on 16 vCPUs (AMD EPYC).", "Together these used 2.7 vCPU-hours."]}}